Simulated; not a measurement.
{"formula": "Cs2K4Mg2O5", "space_group": "C2/m", "property": "band gap", "method": {"name": "HSE06, without phonons or spin–orbit coupling, but for the values that name the coupling", "program": "dft", "known_error": "In our tests on 150 semiconductors to which it gave 1 to 4 eV, HSE06 missed the measured gap by 0.3 eV on average, and was up to about 1 eV too narrow in ionic ones."}, "notes": ["HSE06's band edges were sought on its k-mesh, at points where the ground state's bands lie at or near their edges, and where its own levels pointed to a narrower gap. So a place that symmetry doesn't fix is usually taken from those bands, and is only rough.", "Coordinates of k are in the reciprocal axes of the conventional cell."], "structure": {"cell": {"a": 6.942, "b": 11.689, "c": 6.93, "beta": 91.21}, "sites": [["Cs", "4i", 0.3262, 0, 0.3099], ["K", "4g", 0, 0.2362, 0], ["K", "4h", 0, 0.2295, 0.5], ["Mg", "4i", 0.1983, 0, 0.8155], ["O", "2a", 0, 0, 0], ["O", "8j", 0.205, 0.3585, 0.2729]], "relaxed_in": "r²SCAN", "starting_structure": "a calculated one from the Open Quantum Materials Database"}, "values": {"band_gap_eV": 3.32, "gap_type": "indirect, but nearly direct", "valence_top_at": "near k = (0.2, 0.01, 0.24)", "conduction_bottom_at": "Γ", "least_direct_gap_eV": 3.35, "least_direct_gap_at": "Γ", "band_gap_with_spin_orbit_eV": 3.32}, "ground_state": {"method": "r²SCAN", "program": "dft", "energy_above_hull_meV_per_atom": 63, "band_gap_eV": 2.53, "magnetic_order": "none"}, "notes_on_the_results": {"notes": ["At their nearest, the two edges' k-points lie 0.29 Å⁻¹ apart.", "Spin–orbit coupling doesn't change the gap in r²SCAN on this structure, and so is taken not to change HSE06's."]}, "run_times": {"this_property": ["HSE06 single point with band energies (13 atoms, 32 k-points, bands at 3 k-points): 19 s on 16 vCPUs (Intel Xeon).", "r²SCAN+SOC single point with band energies (13 atoms, 32 k-points, with a search for the band edges over many further k-points): 18 s on 16 vCPUs (Intel Xeon).", "Together these used 9.9 vCPU-minutes.", "Of these, the runs added for a study of the band edges with spin–orbit coupling (methods run: r²SCAN+SOC) used 4.8 vCPU-minutes.", "A calculation may also rest on runs that weren't added for it."]}}